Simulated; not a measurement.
{"formula": "BaIn2GaGe", "space_group": "Imm2", "property": "orbital make-up of the electronic states", "method": {"name": "r²SCAN, with Löwdin's projections of the states", "program": "our DFT code", "known_error": "In our tests on 61 crystals, our DFT code and VASP agreed within 0.05 eV on a centre and 1 point on a share nine times in ten, but another choice of orbitals often changes a share by 10 to 60% of itself, and typically moves a centre by 0.1 eV, or by 0.3 for an early metal's d and 0.7 for a metal's p."}, "notes": ["Our DFT code projects the states on free atoms' orbitals, made orthogonal by Löwdin's method, and our own script averages over energy, so counts and shares are approximate.", "A shell's centre is the mean energy of the middle 80% of its filled states, over all its element's atoms, and its marks are the means around their 10% and 90% points. Its count includes its share of the bonds, so a formally empty shell has one too.", "Energies are from the Fermi level, and states are counted down to −17 eV. A shell may have gaps between its marks, so its centre is a mean and needn't be a level. Weight in a distant band can pull a mark far out, and the centre too.", "Densities of states are of both spins, and are converged to about 5%, except beside narrow peaks and in dips. Those at the Fermi level are averaged over about 0.1 eV, so beside a steep edge they take in its tail.", "The rest of the states lies in shells that aren't named, such as most elements' outer s, or in no orbital, as between the atoms. Most metals' empty p shells aren't projected on, so their neighbours' counts and shares take in part of that weight.", "The empty d shell of Ba is projected on for the shares, and not for the counts.", "The d shell of Ba is wide enough to take in part of the neighbours' states, so its weight at the Fermi level can be too high.", "These states are calculated without spin–orbit coupling, which would split Ba 5p and In 5p."], "structure": {"cell": {"a": 4.826, "b": 5.07, "c": 10.973}, "sites": [["Ba", "2a", 0, 0, 0], ["In", "2a", 0, 0, 0.3693], ["In", "2b", 0, 0.5, 0.2424], ["Ga", "2b", 0, 0.5, 0.732], ["Ge", "2a", 0, 0, 0.6167]], "relaxed_in": "r²SCAN", "starting_structure": "a calculated one from the Alexandria database"}, "values": {"filled_shells": {"Ba 5p": {"electrons_per_atom": 5.9, "centre_eV": -14.4, "lower_mark_eV": -14.5, "upper_mark_eV": -13.9}, "In 5s": {"electrons_per_atom": 1.1, "centre_eV": -6.06, "lower_mark_eV": -9.4, "upper_mark_eV": -2.4}, "In 5p": {"electrons_per_atom": 2.2, "centre_eV": -3.47, "lower_mark_eV": -9.2, "upper_mark_eV": -0.9}, "Ga 4s": {"electrons_per_atom": 1.4, "centre_eV": -5.72, "lower_mark_eV": -9.2, "upper_mark_eV": -1.5}, "Ga 4p": {"electrons_per_atom": 2.1, "centre_eV": -3.2, "lower_mark_eV": -9.1, "upper_mark_eV": -0.6}, "Ge 4s": {"electrons_per_atom": 1.4, "centre_eV": -8.73, "lower_mark_eV": -10.3, "upper_mark_eV": -4.0}, "Ge 4p": {"electrons_per_atom": 3.0, "centre_eV": -3.15, "lower_mark_eV": -6.8, "upper_mark_eV": -1.0}}, "states_at_the_fermi_level_per_eV_per_atom": 0.22, "mean_states_per_eV_per_atom_in_ranges_from_the_fermi_level": {"−1.5 to 0 eV": 0.33, "−0.3 to 0 eV": 0.24, "0 to 0.3 eV": 0.28, "0 to 1.5 eV": 0.47}, "shares_at_the_fermi_level_percent": {"In 5p": 27, "Ga 4p": 19, "Ba 5d": 17, "Ge 4p": 13, "In 5s": 9, "Ga 4s": 7, "Ge 4s": 3, "the rest": 5}, "states_at_the_fermi_level_per_eV_per_atom_of_its_element": {"Ba 5d": 0.2, "In 5s": 0.049, "In 5p": 0.15, "Ga 4s": 0.079, "Ga 4p": 0.22, "Ge 4s": 0.036, "Ge 4p": 0.15}}, "ground_state": {"method": "r²SCAN", "program": "our DFT code", "energy_above_hull_meV_per_atom": 84, "magnetic_order": "none"}, "notes_on_the_results": {"notes": ["Within 1.5 eV of the Fermi level the density of states, per eV and atom and averaged over about 0.1 eV, is highest (0.65) at +0.55 eV. Within 1.5 eV of the Fermi level it is lowest (0.22) at −0.05 eV."]}, "run_times": {"this_property": ["Our DFT code, r²SCAN single point with density of states, 2 runs (5 atoms, 8×8×8 k-mesh, 15×15×15 k-mesh for the density of states): 32 to 35 s each on 16 vCPUs (AMD EPYC).", "Of these, the runs added for the analysis of the shells (methods run: r²SCAN) used 8.5 vCPU-minutes.", "Of these, the runs added for the analysis of the Fermi level (methods run: r²SCAN) used 9.3 vCPU-minutes.", "A calculation may also rest on runs that weren't added for it."]}}